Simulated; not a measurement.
{"formula": "Y2PtSi", "space_group": "P2_1/m", "property": "orbital make-up of the electronic states", "method": {"name": "r²SCAN, with Löwdin's projections of the states", "program": "our DFT code", "known_error": "In our tests on 61 crystals, our DFT code and VASP agreed within 0.05 eV on a centre and 1 point on a share nine times in ten, but another choice of orbitals often changes a share by 10 to 60% of itself, and typically moves a centre by 0.1 eV, or by 0.3 for an early metal's d and 0.7 for a metal's p."}, "notes": ["Our DFT code projects the states on free atoms' orbitals, made orthogonal by Löwdin's method, and our own script averages over energy, so counts and shares are approximate.", "A shell's centre is the mean energy of the middle 80% of its filled states, over all its element's atoms, and its marks are the means around their 10% and 90% points. Its count includes its share of the bonds, so a formally empty shell has one too.", "Energies are from the Fermi level, and states are counted down to −12 eV, or −17 for Y 4d and Si 3p. A shell may have gaps between its marks, so its centre is a mean and needn't be a level. Weight in a distant band can pull a mark far out, and the centre too.", "Densities of states are of both spins, and are converged to about 5%, except beside narrow peaks and in dips. Those at the Fermi level are averaged over about 0.1 eV, so beside a steep edge they take in its tail.", "The rest of the states lies in shells that aren't named, such as most elements' outer s, or in no orbital, as between the atoms. Most metals' empty p shells aren't projected on, so their neighbours' counts and shares take in part of that weight.", "The d shell of Y is wide enough to take in part of the neighbours' states, so its weight in the filled states and at the Fermi level can be too high.", "These states are calculated without spin–orbit coupling, which would split Pt 5d."], "structure": {"cell": {"a": 5.769, "b": 4.224, "c": 7.894, "beta": 110.59}, "sites": [["Y", "2e", 0.2172, 0.25, 0.4406], ["Y", "2e", 0.2216, 0.25, 0.9163], ["Pt", "2e", 0.6394, 0.25, 0.2855], ["Si", "2e", 0.662, 0.25, 0.7907]], "relaxed_in": "r²SCAN", "starting_structure": "a calculated one from the Alexandria database"}, "values": {"filled_shells": {"Y 4d": {"electrons_per_atom": 2.0, "centre_eV": -2.47, "lower_mark_eV": -5.9, "upper_mark_eV": -0.6}, "Pt 5d": {"electrons_per_atom": 8.9, "centre_eV": -3.72, "lower_mark_eV": -4.5, "upper_mark_eV": -2.4}, "Si 3p": {"electrons_per_atom": 3.3, "centre_eV": -2.38, "lower_mark_eV": -4.9, "upper_mark_eV": -0.6}}, "states_at_the_fermi_level_per_eV_per_atom": 0.26, "mean_states_per_eV_per_atom_in_ranges_from_the_fermi_level": {"−1.5 to 0 eV": 0.66, "−0.3 to 0 eV": 0.23, "0 to 0.3 eV": 0.49, "0 to 1.5 eV": 0.7}, "shares_at_the_fermi_level_percent": {"Y 4d": 54, "Si 3p": 23, "Pt 5d": 8, "the rest": 15}, "states_at_the_fermi_level_per_eV_per_atom_of_its_element": {"Y 4d": 0.28, "Pt 5d": 0.08, "Si 3p": 0.24}}, "ground_state": {"method": "r²SCAN", "program": "our DFT code", "energy_above_hull_meV_per_atom": 0, "magnetic_order": "none"}, "notes_on_the_results": {"notes": ["Within 1.5 eV of the Fermi level the density of states, per eV and atom and averaged over about 0.1 eV, is highest (1.04) at −0.95 eV. It stays above half of that from −1.68 to −0.43 eV, which reaches beyond those 1.5 eV. Within 1.5 eV of the Fermi level it is lowest (0.21) at −0.10 eV."]}, "run_times": {"this_property": ["Our DFT code, r²SCAN single point with density of states (8 atoms, 315 k-points, 1,728-point k-mesh for the density of states): 22 s on 16 vCPUs (AMD EPYC)."]}}